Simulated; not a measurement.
{"formula": "MnCrTe3", "space_group": "R-3", "property": "band gap", "method": {"name": "HSE06, without phonons or spin–orbit coupling", "program": "dft", "known_error": "In our tests HSE06 left no gap in two magnets that are measured to have one of about 1 eV or more."}, "notes": ["The calculation keeps the crystal's symmetry, so it could miss a gap that needs orbitals or charges to order, or atoms to pair.", "The remaining notes are on the crystal's structure and ground state.", "r²SCAN+rVV10 can give a metal moments that are too large, or that the real one lacks, and can choose the wrong order."], "structure": {"cell": {"a": 6.963, "c": 18.394}, "sites": [["Mn", "6c", 0, 0, 0.1556], ["Cr", "6c", 0, 0, 0.3417], ["Te", "18f", 0.0039, 0.3181, 0.2512]], "relaxed_in": "r²SCAN+rVV10", "starting_structure": "a calculated one from the Alexandria database"}, "values": {"band_gap_eV": 0.0}, "ground_state": {"method": "r²SCAN+rVV10", "program": "dft", "energy_above_hull_meV_per_atom": 31, "band_gap_eV": 0.0, "band_gap_with_spin_orbit_eV": 0.0, "magnetic_order": "ferromagnetic"}, "notes_on_the_results": {"notes": ["Neither spin has a gap at the Fermi level in HSE06."]}, "run_times": {"this_property": ["HSE06 single point with band energies, 2 runs (10 atoms, 4×4×4 k-mesh, bands at 11 k-points, spin-polarised): 84 s to 1.9 min each on 16 vCPUs.", "PBEsol+U single point, 6 runs (10 atoms, 16 k-points, spin-polarised): 8 to 17 s each on 4 vCPUs (AMD EPYC), summing to 82 s.", "PBEsol+U search for the lowest filling of the orbitals (10 atoms, 16 k-points, spin-polarised, light settings): 9 s on 4 vCPUs (AMD EPYC).", "Together these used 59 vCPU-minutes."]}}